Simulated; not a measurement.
{"formula": "BaIn2O4", "space_group": "P2_1/m", "property": "elastic stiffness", "method": {"name": "r²SCAN, from the stresses under strains of about 1% with the atoms relaxed, at 0 K", "program": "dft", "known_error": "In our tests of r²SCAN on semiconductors and insulators without moments, the bulk modulus was typically 6% from the measured one (167 crystals), and the shear modulus 4%, mostly too high (57)."}, "notes": ["The constants are the independent ones, in Voigt's notation, with x along a and y in the plane of a and b.", "The first three moduli are a polycrystal's, as Hill's means of Reuss's and Voigt's bounds, and they give the sound speeds and the Debye temperature. The hydrostatic bulk modulus is a single crystal's, in the limit of zero pressure. The minimum conductivity is Cahill's estimate of what vibrations alone would carry in the same solid fully disordered, at high temperature, and isn't the crystal's.", "An elastically stable crystal can still have unstable vibrations.", "The remaining notes are on the crystal's structure and ground state.", "The gap in r²SCAN is typically 20 to 30% too narrow, by our tests."], "structure": {"cell": {"a": 6.379, "b": 4.352, "c": 8.09, "beta": 101.19}, "sites": [["Ba", "2e", 0.2315, 0.25, 0.4267], ["In", "2e", 0.3457, 0.25, 0.8684], ["In", "2e", 0.8442, 0.25, 0.8883], ["O", "2e", 0.0396, 0.25, 0.6946], ["O", "2e", 0.1454, 0.25, 0.0702], ["O", "2e", 0.5593, 0.25, 0.6895], ["O", "2e", 0.6376, 0.25, 0.0693]], "relaxed_in": "r²SCAN", "starting_structure": "a calculated one from the Open Quantum Materials Database"}, "values": {"bulk_modulus_GPa": 110, "shear_modulus_GPa": 43.0, "young_modulus_GPa": 114, "poisson_ratio": 0.33, "elastically_stable": true, "elastic_constants_GPa": {"C11": 238, "C12": 62.7, "C13": 61.0, "C22": 167, "C23": 82.5, "C33": 180, "C44": 28.9, "C55": 25.8, "C66": 52.1, "C15": 0.2, "C25": -1.6, "C35": 0.8, "C46": 0.4}, "density_g_per_cm3": 6.5, "hydrostatic_bulk_modulus_GPa": 110, "bulk_modulus_bounds_GPa": [110, 111], "shear_modulus_bounds_GPa": [39.3, 46.6], "universal_anisotropy_index": 0.93, "bulk_over_shear_modulus": 2.57, "young_moduli_along_x_y_z_GPa": [208, 124, 135], "linear_compressibilities_along_x_y_z_per_TPa": [2.48, 3.52, 3.11], "longitudinal_sound_speed_km_per_s": 5.08, "transverse_sound_speed_km_per_s": 2.57, "mean_sound_speed_km_per_s": 2.88, "debye_temperature_K": 342, "minimum_lattice_thermal_conductivity_W_per_m_K": 0.91}, "ground_state": {"method": "r²SCAN", "program": "dft", "energy_above_hull_meV_per_atom": 0, "magnetic_order": "none"}, "run_times": {"this_property": ["r²SCAN relaxation in a fixed cell for the elastic constants, 9 runs (14 atoms, 80 k-points): from 5 s (1 step) to 14 s (4 steps) on 16 vCPUs, summing to 1.7 min."]}}